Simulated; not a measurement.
{"formula": "Ca5VO6", "space_group": "C2/m", "property": "quasiparticle band gap", "method": {"name": "G₀W₀ from r²SCAN, without phonons or spin–orbit coupling, but for the values that name the coupling", "program": "VASP 6.6.1", "known_error": "In our tests on 16 magnetic insulators of 3d metals, G₀W₀ from r²SCAN missed the measured gap, mostly an optical one, by 0.35 eV on average and by 1.1 at worst, and was usually too narrow."}, "notes": ["The d orbitals of V are filled as in the ground state, but neither r²SCAN nor G₀W₀ has a U.", "Whether the gap is direct is judged in the zone of the magnetic cell, which is twice as large as the crystal's primitive cell and folds its bands.", "Excitations within a partly filled d shell can absorb light far below this gap.", "VASP gives the quasiparticle levels, in the ground state's magnetic order, and our own scripts extrapolate them in k-points and basis and interpolate them between k-points.", "The remaining notes are on the crystal's structure and ground state.", "r²SCAN+U can choose the wrong magnetic order, or give one to a crystal that really has none."], "caution": "Some of these results are doubtful; see the notes after them.", "values": {"band_gap_eV": 3.27, "gap_type": "indirect, but nearly direct", "least_direct_gap_eV": 3.3, "numerical_error_eV": 0.17, "band_gap_with_spin_orbit_eV": 3.27, "band_gap_in_r²SCAN_eV": 1.89, "quasiparticle_weight_at_valence_top": 0.68, "quasiparticle_weight_at_conduction_bottom": 0.79}, "structure": {"cell": {"a": 5.77, "b": 9.994, "c": 5.762, "beta": 109.48}, "sites": [["Ca", "2a", 0, 0, 0], ["Ca", "4g", 0, 0.3354, 0], ["Ca", "4h", 0, 0.167, 0.5], ["V", "2d", 0, 0.5, 0.5], ["O", "4i", 0.2591, 0, 0.7425], ["O", "8j", 0.2426, 0.339, 0.7448]], "relaxed_in": "r²SCAN+U (U = 1 eV on V)", "starting_structure": "a calculated one from the Alexandria database"}, "ground_state": {"method": "r²SCAN+U", "program": "our DFT code", "energy_above_hull_meV_per_atom": 28, "band_gap_eV": 2.38, "magnetic_order": "antiferromagnetic"}, "notes_on_the_results": {"notes": ["Other k-points, in another valley or along a flat band, lie so near an edge in energy that whether the gap is direct is too close to tell.", "By their charge within the atoms' spheres, the states at the top are 73% V d and 10% O p, and those at the bottom 40% Ca d and 19% V d. In these runs r²SCAN's own gap is 1.89 eV. The electrons' permittivity ε∞, in the RPA on r²SCAN's orbitals, is 3.8 on the finest mesh, and 4.0 on the one before. The quasiparticles' weights Z are 0.68 at the top and 0.79 at the bottom.", "Convergence: meshes of 2 and 8 k-points, with the screening and the empty bands cut off at 100 eV, put the two edge states 3.10 eV apart. Extrapolating the mesh changes that by 0.00 eV, and extrapolating the basis by +0.18 eV. These steps are numerical, and only their sum is G₀W₀'s gap. The basis's effect was found on a coarse mesh, in the chemical cell with parallel spins, with cutoffs of up to 360 eV, and carried to these states by a fit on their orbitals. The gap's numerical error is about ±0.17 eV, mostly from the basis.", "With spin–orbit coupling and the spins along c, the gap is 3.27 eV. The shifts are those of like states in PBEsol+U, at the edges' k-points and others near them in energy. They are found in a fixed potential, so any reordering of the d orbitals is left out. Self-consistent r²SCAN+U was tried first, but didn't finish, or didn't reach this state or find its like levels.", "The remaining notes are on the crystal's structure and ground state.", "The lowest calculated mixture of competing phases rests on the fitted energy of V, with which that metal's compounds are usually off by 0.1 eV for each of its atoms, and seldom by over 0.3. Alloys and other metal-rich compounds of V are left out in r²SCAN+U, and one of them might lower the mixture."]}, "run_times": {"this_property": ["VASP, G₀W₀@r²SCAN quasiparticle energies with ground states in r²SCAN+U and r²SCAN, 2 runs (100 eV screening cutoff, spin-polarised): 3.0 min (12 atoms, 3 k-points, 400 bands) and 22 min (24 atoms, 2 k-points, 816 bands) on 16 vCPUs (AMD EPYC).", "VASP, G₀W₀@r²SCAN quasiparticle energies with ground states in r²SCAN+U and r²SCAN, 3 runs (spin-polarised): from 9.9 min (12 atoms, 3 k-points, 1,536 bands, 260 eV screening cutoff) to 26 min (24 atoms, 2×2×2 k-mesh, 800 bands, 100 eV screening cutoff) on 32 vCPUs (AMD EPYC), summing to 54 min.", "VASP, r²SCAN+U band energies with and without spin–orbit coupling, including ground states in r²SCAN+U and r²SCAN, with its SCF unconverged (24 atoms, 2 k-points, spin-polarised): 48 min on 16 vCPUs (Intel Xeon).", "VASP, PBEsol+U band energies with and without spin–orbit coupling, including ground states in r²SCAN+U, r²SCAN and PBEsol+U (24 atoms, 2 k-points, spin-polarised): 5.1 min on 16 vCPUs (AMD EPYC).", "Together these used 50 vCPU-hours."]}}